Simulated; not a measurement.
{"formula": "Fe4Ni15Ge", "space_group": "P4/mmm", "property": "relaxed structure and formation energy", "method": {"name": "r²SCAN", "program": "dft", "known_error": "On magnetic metals in our tests, it missed measured formation enthalpies by 0.08 eV per atom and volumes by 2% on average. Its competing phases and elements may have used any of our builds. Put on one zero, their energies agreed within 0.13 meV per atom in nine of ten, but about one magnetic run in fifty ended in another state."}, "notes": ["A learned potential took the relaxation's first steps, and DFT finished it. No distortion of lower symmetry was looked for, except any that an order of spins or orbitals brings, so the crystal may be unstable against one.", "The hull is built from a list of measured and predicted phases of these elements, in the same method. Most of those were relaxed by a learned potential and then loosely by DFT, which in a few left the potential's cell as it was.", "In our tests the cohesive energies of 22 transition metals missed by 0.4 eV per atom on average, and a compound carries its elements' errors in proportion.", "The states at the Fermi level are averaged over about 0.1 eV.", "A label such as Fe1 counts that element's sites, in the structure's order.", "The formation energy is relative to ferromagnetic bcc Fe, ferromagnetic fcc Ni and diamond Ge.", "Our list of phases has no other structure of this formula, so none was compared.", "r²SCAN puts the magnetic metals Cr, Fe and Co too low in energy beside many of their compounds, so one that has been made can seem unstable, most of all where that element is among its competing phases. In our tests, the formation energies of CoSb, Co₂P, Zr₂Co, HfCo₂, FeGe, FeSi and Cr₃Si lay about 0.1 to 0.2 eV per atom above measured ones, but those of Pt's alloys with Cr or Fe (CrPt₃, FePt, FePt₃ and Fe₃Pt) lay about as far below.", "r²SCAN can give a metal moments that are too large, or that the real one lacks, and can choose the wrong order."], "caution": "Some of these results are doubtful; see the notes after them.", "structure": {"cell": {"a": 3.521, "c": 17.589}, "sites": [["Fe", "2g", 0, 0, 0.2012], ["Fe", "2g", 0, 0, 0.4002], ["Ni", "1c", 0.5, 0.5, 0], ["Ni", "2e", 0, 0.5, 0.5], ["Ni", "2h", 0.5, 0.5, 0.2007], ["Ni", "2h", 0.5, 0.5, 0.4003], ["Ni", "4i", 0, 0.5, 0.1019], ["Ni", "4i", 0, 0.5, 0.3007], ["Ge", "1a", 0, 0, 0]], "relaxed_in": "r²SCAN", "before_relaxation": {"source": "a calculated one from the Alexandria database", "space_group": "P4/mmm", "cell": {"a": 3.556, "c": 17.704}, "sites": [["Fe", "2g", 0, 0, 0.2012], ["Fe", "2g", 0, 0, 0.4002], ["Ni", "1c", 0.5, 0.5, 0], ["Ni", "2e", 0, 0.5, 0.5], ["Ni", "2h", 0.5, 0.5, 0.201], ["Ni", "2h", 0.5, 0.5, 0.4003], ["Ni", "4i", 0, 0.5, 0.1021], ["Ni", "4i", 0, 0.5, 0.3008], ["Ge", "1a", 0, 0, 0]]}}, "values": {"formation_energy_eV_per_atom": -0.146, "energy_above_hull_meV_per_atom": 7, "cohesive_energy_eV_per_atom": 4.76, "band_gap_eV": 0.0, "states_at_fermi_level_per_eV_per_atom": 0.6, "unenhanced_sommerfeld_coefficient_mJ_per_K2_per_mol_of_atoms": 1.42, "density_g_per_cm3": 8.96, "volume_Å3_per_atom": 10.9, "magnetic_order": "ferromagnetic", "kind_of_order_is_decided_in_this_method": false, "net_moment_μB_per_formula_unit": 22.26, "dimensions_of_bonding": 3, "is_polar": false, "nearest_neighbours_Å": {"Ni–Ni": 2.47, "Fe–Ni": 2.48, "Ni–Ge": 2.49}, "neighbours": {"Fe1 and Fe2": "12 Ni at 2.48 to 2.49 Å [cuboctahedron]", "Ni1": "4 Ge at 2.49 Å and 8 Ni at 2.51 Å [cuboctahedron]", "Ni2, Ni3, Ni4 and Ni6": "8 Ni at 2.47 to 2.49 Å and 4 Fe at 2.48 to 2.49 Å [cuboctahedron]", "Ni5": "8 Ni (2 at 2.47, 4 at 2.49 and 2 at 2.51 Å), 2 Fe at 2.48 Å and 2 Ge at 2.51 Å [cuboctahedron]", "Ge": "12 Ni (4 at 2.49 and 8 at 2.51 Å) [cuboctahedron]"}, "shortest_distances_of_other_pairs_Å": {"Fe–Fe": 3.5, "Ge–Ge": 3.52, "Fe–Ge": 3.54}, "lowest_mixture_of_other_formulas": [{"formula": "FeNi3", "space_group": "Pm-3m", "share_of_atoms": 0.8, "formation_energy_eV_per_atom": -0.13, "structure_is_from": "the Materials Project"}, {"formula": "Ni3Ge", "space_group": "Pm-3m", "share_of_atoms": 0.2, "formation_energy_eV_per_atom": -0.244, "structure_is_from": "the Materials Project"}], "energy_above_that_mixture_meV_per_atom": 7}, "notes_on_the_results": {"notes": ["The relaxed crystal is itself among the listed phases, one from Alexandria.", "The magnetic order is undecided, since the lowest states are too close to rank with confidence."]}, "run_times": {"relaxation_and_ground_state": ["The learned potential PET-OMat, first guess at the structure, which DFT may not use (20 atoms): 11 s on 4 vCPUs (AMD EPYC).", "r²SCAN single point, 10 runs: from 16 s (20 atoms, 256 k-points, light settings) to 8.5 min (40 atoms, 128 k-points, spin-polarised, light settings) on 4 vCPUs, summing to 29 min.", "r²SCAN single point, 17 runs (spin-polarised): from 15 s (20 atoms, 256 k-points, light settings) to 2.4 min (40 atoms, 128 k-points, light settings) on 16 vCPUs, summing to 22 min.", "r²SCAN single point, 2 runs (40 atoms, 128 k-points, spin-polarised, light settings): 5 s each on one H100 GPU.", "r²SCAN relaxation (20 atoms, 256 k-points, spin-polarised, 4 steps): 65 s on 4 vCPUs (AMD EPYC 9R45).", "r²SCAN relaxation (40 atoms, 128 k-points, spin-polarised, 5 steps): 6 s on one H100 GPU.", "r²SCAN single point (20 atoms, 256 k-points, spin-polarised, light settings): 32 s on 16 vCPUs (AMD EPYC).", "r²SCAN single point with band energies (20 atoms, 968 k-points, bands at 130 k-points, spin-polarised): 4.3 min on 4 vCPUs (Intel Xeon Platinum 8488C).", "Together these used 8.2 vCPU-hours and 16 s of an H100."]}}